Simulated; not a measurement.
{"formula": "LiAgTcBr6", "space_group": "P-31c", "property": "magnetic ground state among collinear orders", "method": {"name": "r²SCAN+rVV10", "program": "dft", "known_error": "On insulators without a U in our tests, it told rightly whether a magnet has a net moment or is an antiferromagnet in 124 of 135, missed measured ordered moments by 0.4 μB on average, and gave an order to 9 of 22 that really have none. Its competing phases and elements may have used any of our builds. Put on one zero, their energies agreed within 0.13 meV per atom in nine of ten, but about one magnetic run in fifty ended in another state."}, "notes": ["The moments are spins alone, and a site's is that within a sphere whose radius is about 0.4 of its atom's shortest bond. That holds only a third to three quarters of a 4d or 5d ion's spin.", "Without a U, the gap in r²SCAN+rVV10 of a compound with moments on an open d shell can be several times too narrow."], "caution": "Some of these results are doubtful; see the notes after them.", "structure": {"cell": {"a": 6.611, "c": 12.196}, "sites": [["Li", "2c", "1/3", "2/3", 0.25], ["Ag", "2b", 0, 0, 0], ["Tc", "2d", "2/3", "1/3", 0.25], ["Br", "12i", 0.0162, 0.3618, 0.6302]], "relaxed_in": "r²SCAN+rVV10", "starting_structure": "a calculated one from the Alexandria database"}, "values": {"magnetic_order": "antiferromagnetic", "kind_of_order_is_decided_in_this_method": true, "net_moment_μB_per_formula_unit": 0.0, "site_moments_μB": {"Tc": [2.15, -2.15], "Br": [0.03, -0.03]}, "list_of_orders": [{"order": "the ground state's order (spins opposed in 2/3 of the Tc–Tc pairs at 6.61 Å and 2/3 at 7.19 Å)", "energy_meV_per_magnetic_atom": -9.1}, {"order": "spins opposed in 2/3 of the Tc–Tc pairs at 6.61 Å and half at 7.19 Å", "energy_meV_per_magnetic_atom": -8.8}, {"order": "spins opposed in 2/3 of the Tc–Tc pairs at 6.61 Å and 1/3 at 7.19 Å", "energy_meV_per_magnetic_atom": -8.5}, {"order": "spins opposed in none of the Tc–Tc pairs at 6.61 Å and all at 7.19 Å", "energy_meV_per_magnetic_atom": -4.5}, {"order": "parallel spins", "energy_meV_per_magnetic_atom": 0}]}, "ground_state": {"method": "r²SCAN+rVV10", "program": "dft", "energy_above_hull_meV_per_atom": 16}, "notes_on_the_results": {"notes": ["By their coarse meshes of k-points, the list's energies can be several meV off.", "Spins are opposed in 2/3 of the Tc–Tc pairs at 6.61 Å and in 2/3 at 7.19 Å. The spins form alternating (110) layers, 3.3 Å apart. With its spins parallel, the net moment is 3.00 μB per formula unit, which counts the spin outside the spheres too.", "This is the lowest state found from seven collinear starts. The list's distances and energies, per Tc, are from rougher runs with fewer k-points, on the structure relaxed from parallel spins. With the full k-points, and relaxed only where that promised a gain, this state lies 9.1 meV per Tc below parallel spins. Relaxing this order promised next to no gain, so its structure is the one to which the parallel start relaxed. The list leaves out further states, from −2.3 up."]}}